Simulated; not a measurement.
{"formula": "LaNiRuGa2", "space_group": "I-4m2", "property": "relaxed structure and formation energy", "method": {"name": "r²SCAN", "program": "dft", "known_error": "On alloys and other crystals with few anions or none in our tests, it missed measured formation enthalpies by 0.05 eV per atom and volumes by 1.5% on average. Its competing phases and elements may have used any of our builds. Put on one zero, their energies agreed within 0.13 meV per atom in nine of ten, but about one magnetic run in fifty ended in another state."}, "notes": ["A learned potential took the relaxation's first steps, and DFT finished it. No distortion of lower symmetry was looked for, except any that an order of spins or orbitals brings, so the crystal may be unstable against one.", "The hull is built from a list of measured and predicted phases of these elements, in the same method. Most of those were relaxed by a learned potential and then loosely by DFT, which in a few left the potential's cell as it was.", "In our tests the cohesive energies of 22 transition metals missed by 0.4 eV per atom on average, and a compound carries its elements' errors in proportion.", "The states at the Fermi level are averaged over about 0.1 eV.", "Our list of phases has no other structure of this formula, so none was compared."], "structure": {"cell": {"a": 4.239, "c": 10.12}, "sites": [["La", "2a", 0, 0, 0], ["Ni", "2c", 0, 0.5, 0.25], ["Ru", "2d", 0, 0.5, 0.75], ["Ga", "4e", 0, 0, 0.3664]], "relaxed_in": "r²SCAN", "before_relaxation": {"source": "a calculated one from the Alexandria database", "space_group": "I-4m2", "cell": {"a": 4.266, "c": 10.179}, "sites": [["La", "2a", 0, 0, 0], ["Ni", "2c", 0, 0.5, 0.25], ["Ru", "2d", 0, 0.5, 0.75], ["Ga", "4e", 0, 0, 0.3683]]}}, "values": {"formation_energy_eV_per_atom": -0.546, "energy_above_hull_meV_per_atom": 2, "cohesive_energy_eV_per_atom": 4.66, "band_gap_eV": 0.0, "states_at_fermi_level_per_eV_per_atom": 0.4, "unenhanced_sommerfeld_coefficient_mJ_per_K2_per_mol_of_atoms": 0.94, "density_g_per_cm3": 8.0, "volume_Å3_per_atom": 18.19, "magnetic_order": "none", "dimensions_of_bonding": 3, "is_polar": false, "nearest_neighbours_Å": {"Ni–Ga": 2.42, "Ru–Ga": 2.42, "La–Ga": 3.29}, "neighbours": {"La": "8 Ga at 3.29 Å, 4 Ni at 3.30 Å and 4 Ru at 3.30 Å", "Ni": "4 Ga at 2.42 Å, 4 Ru at 3.00 Å and 4 La at 3.30 Å [distorted cuboctahedron]", "Ru": "4 Ga at 2.42 Å, 4 Ni at 3.00 Å and 4 La at 3.30 Å", "Ga": "2 Ni at 2.42 Å, 2 Ru at 2.42 Å, 1 Ga at 2.70 Å and 4 La at 3.29 Å"}, "lowest_mixture_of_other_formulas": [{"formula": "LaNi2Ga3", "space_group": "Cmcm", "share_of_atoms": 0.6, "formation_energy_eV_per_atom": -0.612, "structure_is_by_analogy": true}, {"formula": "LaRuGa", "space_group": "P4/nmm", "share_of_atoms": 0.3, "formation_energy_eV_per_atom": -0.601, "structure_is_by_analogy": true}, {"formula": "Ru", "share_of_atoms": 0.1}], "energy_above_that_mixture_meV_per_atom": 2}, "notes_on_the_results": {"notes": ["The formation energy is relative to double hcp La, ferromagnetic fcc Ni, hcp Ru and α-Ga.", "The relaxed crystal is itself among the listed phases, one from Alexandria.", "No lower state came from starting with parallel or opposed spins."]}, "run_times": {"relaxation_and_ground_state": ["The learned potential PET-OMat, first guess at the structure, which DFT may not use (5 atoms): 11 s on 4 vCPUs (AMD EPYC).", "r²SCAN single point, 11 runs: from 10 s (5 atoms, 400 k-points, light settings) to 55 s (10 atoms, 216 k-points, spin-polarised, light settings) on 4 vCPUs (Intel Xeon), summing to 3.9 min.", "r²SCAN single point (10 atoms, 256 k-points, spin-polarised, light settings): 25 s on 16 vCPUs (Intel Xeon).", "r²SCAN relaxation (5 atoms, 400 k-points, 5 steps): 21 s on 4 vCPUs (Intel Xeon).", "r²SCAN single point with band energies (5 atoms, 512 k-points, bands at 210 k-points): 31 s on 4 vCPUs (Intel Xeon).", "Together these used 27 vCPU-minutes."]}}